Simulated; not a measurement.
{"formula": "Re3Se4Cl", "space_group": "P-1", "property": "effective masses", "method": {"name": "r²SCAN+rVV10 without spin–orbit coupling or phonons, as the bare bands' conductivity masses, averaged over each edge's carriers at 300 K", "program": "The DFT code and BoltzTraP2 26.3.1", "known_error": "In our tests against HSE06 with spin–orbit coupling, r²SCAN's mean masses were 8% off for the electrons of 12 semiconductors and 13% off for the holes of nine, which were mostly too light."}, "notes": ["A carrier's mass is the harmonic mean over directions.", "The distance to the next band is the least at one k-point, among the states within 0.1 eV of the edge.", "Spin–orbit coupling on its heavy atoms can change the masses markedly.", "Coordinates of k are in the reciprocal axes of the conventional cell.", "The remaining notes are on the crystal's structure and ground state.", "The gap in r²SCAN+rVV10 is typically 20 to 30% too narrow, by our tests."], "values": {"electron_mass_mₑ": 1.8, "electron_masses_by_direction_mₑ": {"at 23° from [1−10]": 1.2, "at 22° from b": 1.6, "at 6° from the normal to the ab plane": 5.7}, "electron_mass_within_layers_mₑ": 1.4, "electron_density_of_states_mass_mₑ": 1.9, "effective_density_of_conduction_states_at_300_K_per_cm3": 6.8e+19, "conduction_bottom_at": "zone-boundary point k = (0, 0.5, 0.5)", "distance_to_the_next_conduction_band_eV": 0.35, "hole_mass_mₑ": 0.98, "hole_masses_by_direction_mₑ": {"at 22° from [1−1−1]": 0.59, "along [101]": 1.2, "at 24° from the normal to the ac plane": 1.9}, "hole_mass_within_layers_mₑ": 0.99, "hole_density_of_states_mass_mₑ": 1.3, "effective_density_of_valence_states_at_300_K_per_cm3": 3.6e+19, "valence_top_at": "Γ", "distance_to_the_next_valence_band_eV": 0.03}, "structure": {"cell": {"a": 6.611, "b": 6.654, "c": 8.84, "alpha": 76.84, "beta": 70.09, "gamma": 86.27}, "sites": [["Re", "2i", 0.1071, 0.2464, 0.4635], ["Re", "2i", 0.1588, 0.6277, 0.2831], ["Re", "2i", 0.2249, 0.538, 0.5695], ["Se", "2i", 0.0423, 0.3377, 0.1904], ["Se", "2i", 0.1699, 0.1732, 0.7367], ["Se", "2i", 0.2851, 0.8993, 0.393], ["Se", "2i", 0.4764, 0.4066, 0.3109], ["Cl", "2i", 0.3586, 0.7896, 0.0114]], "relaxed_in": "r²SCAN+rVV10", "starting_structure": "a calculated one from the Materials Project"}, "ground_state": {"method": "r²SCAN+rVV10", "program": "dft", "energy_above_hull_meV_per_atom": 0, "magnetic_order": "none"}, "run_times": {"this_property": ["r²SCAN+rVV10 single point with band energies, 5 runs (16 atoms, 36 k-points): from 19 s (bands at 99 k-points) to 37 s (bands at 320 k-points) on 16 vCPUs (AMD EPYC), summing to 2.5 min.", "BoltzTraP2, band interpolation and Boltzmann transport (16 atoms, 6 bands, 620 irreducible k-points): 9 s on 4 vCPUs (Intel Xeon).", "Together these used 41 vCPU-minutes."]}}